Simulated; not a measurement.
{"formula": "Ba3Ga2O6", "space_group": "I4/mmm", "property": "electronic permittivity and Born charges", "method": {"name": "HSE06 perturbation theory, with the ions held, on the structure from r²SCAN", "program": "dft", "known_error": "In our tests of HSE06 on 19 crystals without moments, the electronic permittivity was typically 2% from the measured one, and at worst 35% too low."}, "notes": ["Those differ slightly, which adds to the error of any difference between the runs, and can by itself fail a check.", "The indices and the reflectance, at normal incidence, hold well below the gap and above the vibrations, and the polarisability is by Clausius and Mossotti's relation. A single permittivity is a mean over directions, and the single index and the reflectance follow from the mean electronic permittivity. The principal indices are listed lowest first, and the birefringence is their spread.", "Tensors have x along a and y in the plane of a and b, and a Born tensor is that of the atom at its site's listed position, with a row for each direction of the field. An element's sites are numbered in the structure's order.", "The structure's stability wasn't tested in HSE06.", "The remaining notes are on the crystal's structure and ground state.", "The gap in r²SCAN is typically 20 to 30% too narrow, by our tests."], "caution": "Some of these results are doubtful; see the notes after them.", "values": {"electronic_permittivity": 3.93, "refractive_index": 1.98, "principal_refractive_indices": [1.924, 2.01, 2.01], "birefringence": 0.086, "reflectance_below_the_gap": 0.108, "electronic_polarisability_Å3_per_formula_unit": 20.0, "electronic_permittivity_tensor": [[4.04, 0, 0], [0, 4.04, 0], [0, 0, 3.7]], "born_charges_e": [{"site": "Ba1", "mean": 2.71, "tensor": [[2.22, 0, 0], [0, 2.22, 0], [0, 0, 3.71]]}, {"site": "Ba2", "mean": 2.67, "tensor": [[2.64, 0, 0], [0, 2.64, 0], [0, 0, 2.71]]}, {"site": "Ga", "mean": 3.11, "tensor": [[3.72, 0, 0], [0, 3.72, 0], [0, 0, 1.89]]}, {"site": "O1", "mean": -2.34, "tensor": [[-2.25, 0, 0], [0, -2.25, 0], [0, 0, -2.52]]}, {"site": "O2", "mean": -2.4, "tensor": [[-3.14, 0, 0], [0, -2.08, 0], [0, 0, -1.97]]}]}, "structure": {"cell": {"a": 3.962, "c": 21.65}, "sites": [["Ba", "2a", 0, 0, 0], ["Ba", "4e", 0, 0, 0.182], ["Ga", "4e", 0, 0, 0.3947], ["O", "4e", 0, 0, 0.3084], ["O", "8g", 0, 0.5, 0.0873]], "relaxed_in": "r²SCAN", "starting_structure": "a calculated one from the Open Quantum Materials Database"}, "ground_state": {"method": "r²SCAN", "program": "dft", "energy_above_hull_meV_per_atom": 80, "magnetic_order": "none"}, "notes_on_the_results": {"notes": ["The field's k-mesh was a little too coarse. So HSE06's response is corrected by two thirds of the change that r²SCAN shows from that mesh to a converged one, since HSE06's electronic permittivity changed by about that share in our tests. Uncorrected, the mean electronic permittivity is 3.86.", "Where the gap without exact exchange is narrow or closed, as it is here, HSE06's electronic permittivity can be far off."]}, "run_times": {"this_property": ["HSE06 single point (11 atoms, 25 k-points): 8 s on 16 vCPUs (Intel Xeon).", "HSE06 DFPT permittivity and Born charges with their ground state (11 atoms, 25 k-points): 2.3 min on 16 vCPUs (AMD EPYC).", "r²SCAN DFPT permittivity and Born charges with their ground state (11 atoms, 25 k-points): 30 s on 4 vCPUs (AMD EPYC).", "r²SCAN DFPT permittivity and Born charges with their ground state (11 atoms, 100 k-points, further k-points of its own for the field's response): 12 s on 16 vCPUs (AMD EPYC).", "Together these used 44 vCPU-minutes."]}}